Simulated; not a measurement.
{"formula": "NiTe2", "space_group": "P-3m1", "property": "relaxed structure and ground state", "method": {"name": "PBE+D3", "program": "dft", "in_general": "The crystal is relaxed with density functional theory in a plane-wave PAW code, using PBE+D3, with spin. That is PBE, a GGA functional, with the D3(BJ) correction for dispersion forces. DFT starts from a learned potential's guess (PET-MAD or PET-OMat) where that lies near the starting structure, and from the starting structure too where the guess goes far. A few collinear magnetic orders are tried wherever a moment survives, and the relaxation keeps the starting symmetry unless such an order lowers it. All this is at 0 K, for perfectly ordered crystals, without zero-point energy, spin–orbit coupling or a Hubbard U."}, "caution": "Some of these results are doubtful; see the notes after them.", "values": {"volume_Å3_per_atom": 21.8, "density_g_per_cm3": 7.97, "formation_energy_eV_per_atom": -0.262, "band_gap_eV": 0.0, "magnetic_order": "none"}, "structure": {"cell": {"a": 3.846, "c": 5.106}, "sites": [["Ni", "1a", 0, 0, 0], ["Te", "2d", "1/3", "2/3", 0.2559]], "relaxed_in": "PBE+D3", "starting_structure": "a measured one from the Crystallography Open Database", "before_relaxation": {"space_group": "P-3m1", "cell": {"a": 3.869, "c": 5.308}, "sites": [["Ni", "1a", 0, 0, 0], ["Te", "2d", "1/3", "2/3", 0.25]]}}, "measured": ["Measured at an unlisted temperature: a = 3.869 Å and c = 5.308 Å (Tengner, Zeitschrift für anorganische und allgemeine Chemie 239, 126, 1938; COD 1539163). Cells that old were often given in kX units, and so may be 0.2% too short. The relaxed volume is 5.0% smaller. In the measured cell, the relaxed fractional coordinates put every atom within 0.04 Å of its measured place."], "notes_on_the_results": {"notes": ["Relaxed NiTe₂: space group P-3m1, 3 atoms in the primitive cell, 21.80 Å³ per atom, 7.97 g/cm³", "Neighbours: Ni has 6 Te at 2.58 Å [NiTe₆ octahedron, angles 83 to 97°]. Te has 3 Ni at 2.58 Å. The shortest Ni–Ni distance is 3.85 Å.", "The strongest bonds, judged by their lengths, form layers, and the shortest contact between those is Te–Te at 3.34 Å.", "Formation energy: −0.262 eV per atom, from ferromagnetic fcc Ni (space group Fm-3m) and trigonal Te (space group P3_121).", "D3's coefficients for Ni aren't steady in this crystal. As its lengths go from 85% to 102%, their change moves D3's energy by 8.6 meV per atom, by the program s-dftd3. In our tests of HSE06+D3, crystals in which it moved by over 8 meV per atom typically came out 2% larger in volume than in r²SCAN+rVV10, and others 3% smaller. So this cell and its energy may be false.", "Magnetism: no moments. No lower state came from starting with parallel or opposed spins.", "Band gap (PBE+D3): none, so it is a metal. The density of states at the Fermi level, averaged over about 0.1 eV, is 0.54 per eV per atom."], "on_the_method": {"caveats": ["D3's coefficients for Ni aren't steady in this crystal. As its lengths go from 85% to 102%, their change moves D3's energy by 8.6 meV per atom, by the program s-dftd3. In our tests of HSE06+D3, crystals in which it moved by over 8 meV per atom typically came out 2% larger in volume than in r²SCAN+rVV10, and others 3% smaller. So this cell and its energy may be false.", "D3's coefficients change steeply with this crystal's size, which may have given it a false cell, energy, modulus or magnetic order."]}}, "run_times": {"this_calculation": ["PBE+D3 single point, 10 runs: from 4 s (3 atoms, 486 k-points, light settings) to 13 s (6 atoms, 432 k-points, spin-polarised, light settings) on 4 vCPUs, summing to 61 s.", "PBE+D3 relaxation (3 atoms, 700 k-points, 6 steps): 7 s on 4 vCPUs (AMD EPYC).", "PBE+D3 relaxation (3 atoms, 3,757 k-points, 6 steps): 20 s on 16 vCPUs (Intel Xeon).", "PBE+D3 single point with band energies (3 atoms, 800 k-points, bands at 406 k-points): 7 s on 4 vCPUs (AMD EPYC).", "s-dftd3, D3 dispersion energies at several volumes (3 atoms): 1 s on 4 vCPUs (Intel Xeon).", "Together these used 10 vCPU-minutes."]}}